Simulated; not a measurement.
{"material": "amorphous Ta₆₀Zr₃₄Te₆ oxide", "family": "optical oxide films and glasses", "design": {"base": "Ta", "second": "Zr", "second_percent": 34, "third": "Te", "third_percent": 6, "fourth": null, "fourth_percent": 0}, "nominal_atomic_percent": {"O": 69.7, "Ta": 18.18, "Te": 1.82, "Zr": 10.3}, "method": "One cell of this glass, which learned potentials quenched from the melt and DFT then relaxed. One cell's values scatter about the glass's. Springs kept the hot anions from pairing. So fast a quench leaves more disorder than a real glass has, and the composition may really crystallise or unmix. VASP then calculated the cells in r²SCAN+rVV10 at one k-point, without spin. A cell counts as relaxed if no force is over 0.15 eV/Å. A learned potential proposes how the ions follow a strain or a field, and directions in which it slides are pinned. That can leave one cell's modulus a fifth too high. The moduli are Voigt's averages, an upper bound. Neighbours are counted within 1.32 times the cation's usual distance to its three nearest anions, and their means are over the cations. The mean bond length averages each kind of bond's median. The formation energy is from the elements' crystals and molecules, whose runs had their own cutoff and k-meshes, with no correction. The electrons' responses are plain r²SCAN's. The spectrum is of independent electrons on a finer mesh, with the empty bands raised by HSE06's shift. Tauc's line is fitted where α is 30,000 to 200,000 per cm, and no gap is given where it ends well below the cells' lowest transitions. The index is at 633 nm, from ε∞ in a finite field, with that spectrum's dispersion.", "check_against_measurements": {"summary": "Against measurements on dense films and bulk glasses of oxides and oxynitrides, this method's mean error, and its root-mean-square error in a change, were: density 1% low and 5% (45 cases); Young's modulus 18% low and 21% (29 cases); index 1% high and 3% (34 cases); dielectric constant κ 3% low and 37% (76 cases); Tauc gap 13% low and 23% (31 cases, and 1 with no value). Over amorphous materials of all sorts, they were 1% high and 2% for 50 bond lengths, and 1% high and 13% for 53 coordination numbers. No formation energy or thermal conductivity was compared.", "properties": {"density": {"bar": "met", "least_change_taken_as_resolved": "12%"}, "Young's modulus": {"bar": "missed, with an error in a change of 21% (23% among films), against a bar of 11% and 64% for predicting no change", "least_change_taken_as_resolved": "26%"}, "refractive index": {"bar": "missed, with an error in a change of 4.1% among films, against a bar of 3.5% and 19% for predicting no change", "least_change_taken_as_resolved": "7%"}, "dielectric constant κ": {"bar": "missed, with an error in a change of 37% (45% among films), against a bar of 15% and 90% for predicting no change", "least_change_taken_as_resolved": "57%"}, "Tauc gap": {"bar": "missed, with an error in a change of 23%, against a bar of 9% and 39% for predicting no change", "least_change_taken_as_resolved": "26%"}, "mean bond length": {"bar": "missed, with an error in a change of 2.7% among films, against a bar of 2% and 22% for predicting no change", "least_change_taken_as_resolved": "4%"}, "mean coordination number": {"bar": "missed, with an error in a change of 13% (15% among films), against a bar of 10% and 69% for predicting no change", "least_change_taken_as_resolved": "17%"}}}, "known_limit": "In the comparison with measurements, five of nine films with much La or Zr had a calculated κ of 1.6 to 1.8 times the measured one, though two of LaLuO₃ had a third too little. So a rise in κ that comes from adding either may not be real.", "atoms_in_the_cell": {"O": 69, "Ta": 18, "Te": 2, "Zr": 10}, "density_g_per_cm3": 6.949, "youngs_modulus_gpa": 84.77, "mean_coordination": 5.733, "mean_bond_length_angstrom": 2.013, "formation_energy_ev_per_atom": -3.096, "bulk_modulus_gpa": 86.246, "shear_modulus_gpa": 31.721, "failures": [], "structure_from_the_learned_potential": {"cubic_cell_side_angstrom": 11.015, "positions_angstrom": {"O": [[5.804, 5.206, 4.519], [1.614, 8.849, 8.472], [8.555, 6.157, 0.359], [1.924, 10.901, 5.017], [4.988, 3.229, 2.635], [1.923, 6.283, 7.489], [6.888, 1.681, 7.952], [1.315, 6.338, 0.692], [10.532, 4.657, 11.002], [8.095, 9.491, 4.416], [1.949, 7.445, 3.081], [10.947, 6.274, 5.512], [7.733, 4.562, 3.056], [5.59, 10.161, 9.584], [7.194, 9.984, 7.087], [0.054, 9.797, 10.214], [6.641, 7.491, 7.073], [9.257, 3.705, 5.142], [9.049, 10.721, 8.977], [1.314, 2.329, 2.167], [7.544, 1.89, 4.093], [3.543, 9.375, 3.574], [3.089, 2.433, 4.375], [8.839, 3.121, 10.285], [5.481, 10.802, 5.259], [9.953, 2.07, 8.192], [0.827, 0.439, 7.316], [5.71, 2.715, 5.587], [3.911, 6.016, 10.736], [1.221, 2.783, 9.76], [9.344, 7.08, 7.357], [8.228, 6.589, 5.016], [8.049, 8.563, 10.352], [5.204, 3.168, 9.932], [10.821, 7.138, 9.532], [3.359, 0.983, 6.815], [5.886, 7.888, 4.077], [8.245, 10.141, 1.473], [4.497, 0.718, 0.389], [9.765, 2.694, 2.453], [1.566, 8.572, 5.831], [0.272, 1.985, 5.011], [8.075, 7.669, 2.514], [9.995, 0.24, 3.244], [6.154, 6.151, 1.615], [10.079, 9.401, 6.801], [10.753, 8.486, 3.771], [4.278, 9.103, 7.17], [2.997, 10.786, 9.093], [10.594, 4.702, 8.014], [1.19, 10.302, 2.389], [5.801, 7.569, 9.367], [7.352, 0.603, 10.798], [6.973, 3.412, 0.834], [3.278, 3.207, 0.676], [1.481, 4.771, 3.679], [1.831, 0.542, 0.217], [2.061, 3.528, 6.788], [5.769, 8.641, 0.803], [8.943, 0.88, 5.932], [2.87, 8.663, 0.361], [6.452, 5.443, 10.146], [5.854, 10.743, 2.436], [4.391, 5.096, 7.466], [10.101, 0.738, 0.432], [10.123, 8.474, 1.042], [10.256, 5.879, 2.37], [3.652, 5.39, 2.171], [7.61, 4.714, 7.504]], "Ta": [[6.264, 3.431, 3.964], [1.909, 9.778, 10.197], [0.254, 0.863, 1.863], [9.251, 10.069, 10.759], [6.992, 6.376, 3.536], [6.839, 7.193, 0.047], [10.442, 6.697, 0.227], [2.999, 6.826, 1.091], [0.471, 6.309, 3.689], [10.557, 3.437, 9.377], [9.986, 0.295, 7.443], [5.338, 9.671, 3.836], [9.127, 9.196, 2.866], [5.937, 10.554, 0.47], [9.552, 2.067, 4.266], [2.083, 1.861, 5.786], [5.843, 9.067, 8.102], [1.633, 9.302, 3.984]], "Te": [[3.109, 1.801, 10.355], [2.669, 4.727, 8.134]], "Zr": [[8.834, 4.111, 1.219], [0.336, 7.574, 7.38], [8.312, 8.42, 6.193], [6.122, 5.791, 8.152], [6.811, 1.096, 6.086], [9.255, 5.195, 6.483], [7.028, 2.343, 9.807], [2.518, 10.134, 7.046], [5.156, 4.385, 0.614], [2.794, 3.547, 2.741]]}}, "structure_relaxed_by_dft": {"cubic_cell_side_angstrom": 10.973, "positions_angstrom": {"O": [[5.802, 5.158, 4.518], [1.593, 8.832, 8.453], [8.495, 6.149, 0.357], [1.966, 10.863, 4.997], [4.963, 3.211, 2.612], [1.957, 6.276, 7.502], [6.871, 1.66, 7.911], [1.297, 6.389, 0.678], [10.485, 4.696, 10.93], [7.922, 9.496, 4.344], [1.915, 7.406, 3.071], [10.916, 6.235, 5.509], [7.712, 4.532, 3.026], [5.591, 10.095, 9.6], [7.172, 9.944, 7.059], [0.059, 9.778, 10.228], [6.659, 7.449, 7.093], [9.205, 3.682, 5.106], [9.06, 10.666, 8.879], [1.317, 2.307, 2.202], [7.512, 1.849, 4.056], [3.552, 9.288, 3.563], [3.094, 2.441, 4.385], [8.825, 3.086, 10.266], [5.398, 10.714, 5.274], [9.892, 2.1, 8.09], [0.878, 0.463, 7.3], [5.675, 2.666, 5.564], [3.886, 5.986, 10.693], [1.184, 2.784, 9.7], [9.307, 7.075, 7.319], [8.221, 6.562, 4.99], [7.972, 8.558, 10.291], [5.131, 3.146, 9.872], [10.737, 7.168, 9.488], [3.386, 0.995, 6.816], [5.826, 7.788, 4.08], [8.094, 10.118, 1.434], [4.577, 0.775, 0.373], [9.747, 2.662, 2.415], [1.574, 8.529, 5.819], [0.262, 1.915, 5.011], [8.01, 7.665, 2.497], [9.932, 0.195, 3.18], [6.099, 6.111, 1.608], [10.049, 9.388, 6.699], [10.665, 8.455, 3.781], [4.274, 9.025, 7.17], [3.032, 10.734, 9.071], [10.587, 4.752, 7.962], [1.185, 10.234, 2.381], [5.738, 7.508, 9.358], [7.402, 0.594, 10.664], [6.935, 3.383, 0.818], [3.252, 3.184, 0.676], [1.435, 4.74, 3.66], [1.849, 0.554, 0.232], [2.037, 3.537, 6.771], [5.755, 8.611, 0.866], [8.9, 0.853, 5.864], [2.904, 8.661, 0.398], [6.425, 5.378, 10.108], [5.783, 10.767, 2.452], [4.367, 5.048, 7.402], [10.03, 0.758, 0.426], [10.02, 8.49, 1.068], [10.179, 5.843, 2.349], [3.633, 5.371, 2.177], [7.599, 4.666, 7.526]], "Ta": [[6.237, 3.395, 3.945], [1.922, 9.75, 10.183], [0.292, 0.85, 1.811], [9.189, 10.074, 10.681], [6.982, 6.345, 3.505], [6.792, 7.153, 0.055], [10.38, 6.706, 0.225], [3.001, 6.825, 1.103], [0.434, 6.285, 3.679], [10.509, 3.45, 9.309], [9.988, 0.317, 7.363], [5.359, 9.606, 3.829], [9.081, 9.222, 2.846], [6.024, 10.505, 0.52], [9.511, 2.045, 4.236], [2.087, 1.854, 5.799], [5.837, 9.021, 8.108], [1.652, 9.261, 3.983]], "Te": [[3.204, 1.786, 10.313], [2.67, 4.705, 8.125]], "Zr": [[8.817, 4.086, 1.213], [0.348, 7.528, 7.365], [8.284, 8.402, 6.145], [6.082, 5.742, 8.127], [6.771, 1.045, 6.056], [9.211, 5.173, 6.459], [6.997, 2.36, 9.748], [2.548, 10.09, 7.04], [5.12, 4.36, 0.626], [2.79, 3.54, 2.753]]}}, "run_times": ["melt and quench on the learned potential PET-MAD-S 1.6 (with VASP's single points, to correct its pressure), 6 runs (99 atoms): 6,226 to 6,642 s each on 4 vCPUs (AMD EPYC).", "r²SCAN+rVV10 relaxation in VASP, 6 runs (99 atoms): 352 to 3,402 s each on 16 vCPUs (AMD EPYC, Intel Xeon).", "r²SCAN response to a field in VASP, 4 runs (99 atoms): 1,950 to 2,054 s each on 16 vCPUs (AMD EPYC, Intel Xeon).", "r²SCAN+rVV10 force constants in VASP, 4 runs (99 atoms): 549 to 805 s each on 16 vCPUs (AMD EPYC, Intel Xeon).", "r²SCAN+rVV10 elastic constants in VASP, 6 runs (99 atoms): 1,025 to 1,833 s each on 16 vCPUs (AMD EPYC, Intel Xeon).", "HSE06 levels in VASP, 4 runs (99 atoms): 171 to 425 s each on 16 vCPUs (AMD EPYC, Intel Xeon).", "r²SCAN optical spectrum in VASP, 4 runs (99 atoms): 807 to 1,330 s each on 16 vCPUs (AMD EPYC)."]}